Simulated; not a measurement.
{"layers_of": "SiH", "formula": "SiH", "series": "Only the coverage changes.", "face": "CoSi₂(110)", "about": "Part of a network of reactions for the thermal atomic layer deposition of CoSi2 on itself. The slab was cut from the crystal at rev-vdW-DF2's lattice (a = 5.349 Å), and is 7.6 Å thick, with its lowest 60% of atoms held and Co and Si outermost. In rev-vdW-DF2 its surface energy is 16% above that of the lowest face that was tried, (111), at chemical potentials midway between those of the film's equilibria with its two neighbouring solids. In rev-vdW-DF2's tests of this slab with Cl, CO and an adatom, a finer k-mesh than the energies' moved an energy of adsorption by up to 0.03 eV (1.8%), a wider cell (where the site was the same) by 0.02 eV (1.3%), and more held layers by 0.03 eV (1.8%), where the percentages are of those energies' mean size.", "method": "Plane-wave PAW DFT in our DFT code. rev-vdW-DF2 made the structures and vibrations, from starts that learned potentials proposed, and r²SCAN+rVV10, optB88-vdW and RPBE are single points on those structures. optB88-vdW is close kin to rev-vdW-DF2, so their agreement shows little. RPBE has no dispersion, so it binds large fragments too weakly, to the slab and to each other. A star marks what is adsorbed. Energies are electronic, with no zero-point energy unless they say so. PET-MAD ran with D3 dispersion. The slab is Co30Si60, with its lowest 54 atoms held, in a cell of 1.21 nm² by 25 Å, with a dipole correction. Its k-mesh is 2×2 shifted for structures and 3×3 shifted for energies, which are extrapolated from a Gaussian smearing of 0.2 eV. Each energy had a search for lower electronic states. rev-vdW-DF2's also tested for a magnet, and the other methods have spin only where it found one. Each layer is the lowest that was found with every copy whole and touching the slab, and with no atom of the slab over about 1.8 Å from its site. It has to repeat with the cell, so an order that doesn't fit is missed. Copies may not come within bonding distance, of about 1.25 single bonds, except by metal, Si or B atoms, or as bare P. Nothing here tests a layer against breaking up, or against a compound of the film.", "known_errors": ["Against 9 binding energies of H, O and small molecules on Ru, Rh and Ir, derived from measurements, the mean absolute error was 0.33 eV (29% of the mean size) in rev-vdW-DF2, 0.49 (43%) in r²SCAN+rVV10, 0.33 (29%) in optB88-vdW and 0.29 (25%) in RPBE. In rev-vdW-DF2, all of them were too strong. RPBE's error is mostly that of NH₃ and two alkanes, which it binds too weakly or not at all. In rev-vdW-DF2, 7 differences between them of over 0.2 eV (0.61 on average) were 25% off, and 100% had the right sign. So rev-vdW-DF2 missed our pass mark (0.2 eV and 25%, with differences under 50% off and 85% right in sign). Trends between faces are barely tested. No measured case had a halogen, a precursor or a large ligand, or was on Mo or a compound.", "Against the 7 densest layers seen in vacuum on Ru and Rh, the mean absolute error was 0.10 of a layer (17% of the mean size) in rev-vdW-DF2, 0.14 (23%) in r²SCAN+rVV10, 0.10 (17%) in optB88-vdW and 0.08 (14%) in RPBE. Ours end where one more molecule binds by under 30 kT, partly at assumed temperatures, and Cl's and Br's were 56% and 31% too dense in rev-vdW-DF2, though slow sticking may limit the measured ones. Against 2 measured falls of binding with coverage on Ru, the mean absolute error was 0.18 eV (41% of the mean size) in rev-vdW-DF2, 0.15 (34%) in r²SCAN+rVV10, 0.18 (40%) in optB88-vdW and 0.07 (16%) in RPBE. So rev-vdW-DF2 met our pass mark (20% in the layers, and 0.2 eV and 50% in the falls). No measured case was of a large ligand, or on Mo or a compound.", "For 42 random fragments and faces, a search twice as long from another seed differed by 0.010 eV a copy on average over 216 counts (4% of their mean change with coverage), and 0.24 at worst, where no atom of the slab had moved by over 0.8 Å. Where one had, it was 0.037 eV a copy on average over 69 counts (11% of their mean change with coverage), and 0.23 at worst.", "In 54 random cases with no spin in the narrower cells, VASP's r²SCAN+rVV10 gave the changes in a copy's mean energy with coverage within 0.011 eV of this program's on average (2.4% of their mean size), and 0.05 eV at worst."], "search": "At each count the learned potential PET-MAD began 64 to 128 relaxations, of ordered and random arrangements and of changes to the lowest. Another learned potential also ranked the lowest, with short anneals. DFT relaxed up to 4 of each count, and a lower one may exist.", "reaction": "SiH4(g) → SiH* + 1.5 H2(g)", "how_to_read": "A further copy's energy is the mean for those added since the row before. Structures have z from the clean slab's highest atom. Distances between copies leave out H. Only the last listed copy vibrates, with everything else still, and it needn't be a typical one.", "clean_face_in_rev-vdW-DF2": {"sides_Å": [[11.35, 0.0], [-3.78, 10.7]], "repeats_of_its_smallest_cell": 6, "work_function_eV": 5.09, "highest_atoms_Å": "Co 0.63 6.24 -1.92; Co 5.67 8.02 -1.92; Co 1.89 2.67 -1.93; Co 6.94 4.46 -1.93; Co -0.63 9.81 -1.93; Co 8.20 0.89 -1.92; Si 1.27 8.47 -1.87; Si 6.31 10.26 -1.87; Si 2.53 4.91 -1.87; Si 7.57 6.69 -1.87; Si 3.79 1.34 -1.87; Si 8.84 3.12 -1.87; Si -1.27 7.58 -1.87; Si 3.77 9.36 -1.87; Si -0.01 4.01 -1.87; Si 5.03 5.79 -1.87; Si 1.25 0.44 -1.87; Si 6.29 2.23 -1.87; Co -2.52 7.13 0.00; Co 2.52 8.92 0.00; Co -1.26 3.57 0.00; Co 3.78 5.35 0.00; Co 0.00 0.00 0.00; Co 5.04 1.78 0.00; Si -0.63 5.80 -0.04; Si 4.41 7.58 -0.04; Si 0.64 2.23 -0.03; Si 5.68 4.01 -0.04; Si -1.88 9.37 -0.03; Si 6.94 0.45 -0.04; Si 1.89 6.68 -0.04; Si 6.93 8.47 -0.04; Si 3.15 3.12 -0.03; Si 8.19 4.90 -0.03; Si 0.62 10.25 -0.03; Si 9.45 1.33 -0.04"}, "layers": [{"copies": 1, "per_nm²": 0.8, "each_further_copy_eV": {"rev-vdW-DF2": -0.84, "r²SCAN+rVV10": -1.08, "optB88-vdW": -0.62, "RPBE": -0.63, "range": "0.46 eV, 58% of their mean size (0.46 eV without RPBE)", "signs": "agree"}, "in_rev-vdW-DF2": {"copies_by_their_bonds": {"Si to 2 Co and 4 Si": 1}, "bonds_to_the_slab_Å": {"Si–Co": "2.57", "Si–Si": "2.60"}, "mean_bader_charge_e": 0.11, "work_function_eV": 4.95, "largest_move_of_a_slab_atom_Å": 0.35, "the_last_copy's_wavenumbers_cm-1": "179 191 253 537 580 2097", "structure_Å": "Si 5.04 9.81 1.13; H 5.04 9.81 2.63"}}, {"copies": 3, "per_nm²": 2.5, "each_further_copy_eV": {"rev-vdW-DF2": -0.77, "r²SCAN+rVV10": -0.84, "optB88-vdW": -0.67, "RPBE": -0.47, "range": "0.37 eV, 54% of their mean size (0.17 eV without RPBE)", "signs": "agree"}, "mean_of_all_copies_eV": {"rev-vdW-DF2": -0.79, "r²SCAN+rVV10": -0.92, "optB88-vdW": -0.65, "RPBE": -0.53}, "in_rev-vdW-DF2": {"copies_by_their_bonds": {"Si to 1 Co and 2 Si": 2, "Si to 2 Co and 4 Si": 1}, "bonds_to_the_slab_Å": {"Si–Co": "2.29 to 2.55", "Si–Si": "2.38 to 2.82"}, "to_the_nearest_other_copy_Å": "2.33 to 5.49", "contacts_of_bonding_length_between_copies": {"Si–Si": 1}, "mean_bader_charge_e": 0.1, "work_function_eV": 4.86, "largest_move_of_a_slab_atom_Å": 0.36, "the_last_copy_is_bonded": "Si to 1 Co and 2 Si", "the_last_copy's_wavenumbers_cm-1": "166 267 364 437 599 2091", "structure_Å": "Si 2.52 0.89 1.12; H 2.53 0.89 2.62; Si 7.25 6.91 1.65; H 7.66 7.25 3.06; Si 5.36 5.57 1.65; H 4.94 5.23 3.05"}}, {"copies": 6, "per_nm²": 4.9, "each_further_copy_eV": {"rev-vdW-DF2": -0.8, "r²SCAN+rVV10": -0.91, "optB88-vdW": -0.66, "RPBE": -0.49, "range": "0.42 eV, 59% of their mean size (0.25 eV without RPBE)", "signs": "agree"}, "mean_of_all_copies_eV": {"rev-vdW-DF2": -0.8, "r²SCAN+rVV10": -0.92, "optB88-vdW": -0.65, "RPBE": -0.51}, "in_rev-vdW-DF2": {"copies_by_their_bonds": {"Si to 1 Co and 2 Si": 4, "Si to 2 Co and 4 Si": 2}, "bonds_to_the_slab_Å": {"Si–Co": "2.28 to 2.64", "Si–Si": "2.45 to 2.64"}, "to_the_nearest_other_copy_Å": "2.35 to 3.98", "contacts_of_bonding_length_between_copies": {"Si–Si": 2}, "mean_bader_charge_e": 0.07, "work_function_eV": 4.74, "largest_move_of_a_slab_atom_Å": 0.34, "the_last_copy_is_bonded": "Si to 1 Co and 2 Si", "the_last_copy's_wavenumbers_cm-1": "173 256 323 491 578 2083", "structure_Å": "Si 2.41 4.87 1.63; H 2.84 4.95 3.07; Si 1.10 8.47 1.62; H 1.45 8.70 3.07; Si 4.99 9.90 1.17; H 4.99 9.88 2.67; Si 6.34 6.16 1.17; H 6.32 6.18 2.67; Si 11.58 3.99 1.62; H 11.22 3.74 3.06; Si -1.14 7.70 1.61; H -1.54 7.59 3.06"}}, {"copies": 9, "per_nm²": 7.4, "each_further_copy_eV": {"rev-vdW-DF2": -0.87, "r²SCAN+rVV10": -0.97, "optB88-vdW": -0.76, "RPBE": -0.45, "range": "0.52 eV, 68% of their mean size (0.21 eV without RPBE)", "signs": "agree"}, "mean_of_all_copies_eV": {"rev-vdW-DF2": -0.82, "r²SCAN+rVV10": -0.93, "optB88-vdW": -0.69, "RPBE": -0.49}, "in_rev-vdW-DF2": {"copies_by_their_bonds": {"Si to 1 Co and 2 Si": 8, "Si to 2 Co and 4 Si": 1}, "bonds_to_the_slab_Å": {"Si–Co": "2.24 to 2.58", "Si–Si": "2.37 to 2.90"}, "to_the_nearest_other_copy_Å": "2.30 to 3.88", "contacts_of_bonding_length_between_copies": {"Si–Si": 4}, "mean_bader_charge_e": 0.09, "work_function_eV": 4.63, "largest_move_of_a_slab_atom_Å": 0.36, "the_last_copy_is_bonded": "Si to 1 Co and 2 Si", "the_last_copy's_wavenumbers_cm-1": "126 277 375 441 666 2064", "structure_Å": "Si 6.29 6.34 1.17; H 6.30 6.31 2.67; Si 6.66 1.88 1.73; H 6.40 1.33 3.10; Si 1.34 0.52 1.65; H 0.94 0.43 3.10; Si 1.08 8.39 1.64; H 1.50 8.53 3.08; Si -1.16 7.63 1.63; H -1.57 7.46 3.07; Si 3.57 1.24 1.66; H 3.94 1.32 3.11; Si 0.27 4.00 1.64; H -0.04 3.76 3.09; Si 2.44 4.94 1.64; H 2.79 5.11 3.09; Si 8.53 3.22 1.73; H 8.82 3.71 3.13"}}, {"copies": 12, "per_nm²": 9.9, "each_further_copy_eV": {"rev-vdW-DF2": -0.68, "r²SCAN+rVV10": -0.83, "optB88-vdW": -0.52, "RPBE": -0.19, "range": "0.64 eV, 115% of their mean size (0.31 eV without RPBE)", "signs": "agree"}, "mean_of_all_copies_eV": {"rev-vdW-DF2": -0.79, "r²SCAN+rVV10": -0.91, "optB88-vdW": -0.64, "RPBE": -0.42}, "in_rev-vdW-DF2": {"copies_by_their_bonds": {"Si to 1 Co and 2 Si": 12}, "bonds_to_the_slab_Å": {"Si–Co": "2.22 to 2.25", "Si–Si": "2.41 to 2.70"}, "to_the_nearest_other_copy_Å": "2.29 to 2.30", "contacts_of_bonding_length_between_copies": {"Si–Si": 6}, "mean_bader_charge_e": 0.12, "work_function_eV": 4.52, "largest_move_of_a_slab_atom_Å": 0.1, "the_last_copy's_wavenumbers_cm-1": "133 287 397 440 690 2079", "structure_Å": "Si 0.15 4.13 1.65; H -0.23 4.06 3.10; Si 2.35 4.79 1.63; H 2.73 4.91 3.08; Si 1.02 8.52 1.65; H 1.37 8.77 3.10; Si 5.28 5.74 1.65; H 4.94 5.49 3.10; Si 6.15 10.15 1.65; H 6.52 10.23 3.10; Si 8.70 2.85 1.65; H 9.15 2.82 3.08; Si 3.66 1.10 1.66; H 4.09 1.07 3.10; Si -1.03 7.49 1.66; H -1.35 7.22 3.10; Si 3.96 9.46 1.63; H 3.58 9.34 3.08; Si 6.43 2.47 1.66; H 6.00 2.49 3.10; Si 1.39 0.71 1.65; H 0.94 0.74 3.08; Si 7.33 6.78 1.66; H 7.65 7.06 3.10"}}, {"copies": 13, "per_nm²": 10.7, "each_further_copy_eV": {"rev-vdW-DF2": 0.17, "r²SCAN+rVV10": 0.26, "optB88-vdW": 0.29, "RPBE": 0.47, "range": "0.30 eV, 101% of their mean size (0.12 eV without RPBE)", "signs": "agree"}, "mean_of_all_copies_eV": {"rev-vdW-DF2": -0.71, "r²SCAN+rVV10": -0.82, "optB88-vdW": -0.57, "RPBE": -0.35}, "in_rev-vdW-DF2": {"copies_by_their_bonds": {"Si to 1 Co and 2 Si": 8, "Si to 1 Co and 1 Si": 4, "Si to 2 Si": 1}, "bonds_to_the_slab_Å": {"Si–Co": "2.23 to 2.27", "Si–Si": "2.36 to 2.70"}, "to_the_nearest_other_copy_Å": "2.30 to 2.38", "contacts_of_bonding_length_between_copies": {"Si–Si": 10}, "mean_bader_charge_e": 0.09, "work_function_eV": 4.51, "largest_move_of_a_slab_atom_Å": 0.16, "the_last_copy_is_bonded": "Si to 2 Si", "the_last_copy's_wavenumbers_cm-1": "184 239 318 444 581 1995", "structure_Å": "Si 0.20 3.85 1.89; H 0.03 3.08 3.18; Si 2.51 4.30 1.74; H 3.09 4.16 3.12; Si 0.88 8.91 1.74; H 1.21 9.43 3.12; Si 5.17 5.94 1.66; H 4.81 5.88 3.12; Si 6.08 10.21 1.64; H 6.46 10.39 3.09; Si 8.61 3.25 1.68; H 8.90 3.51 3.13; Si 3.63 1.34 1.62; H 3.99 1.48 3.07; Si -1.22 7.82 1.90; H -1.82 8.32 3.18; Si 3.96 9.29 1.68; H 3.65 9.10 3.14; Si 6.57 2.20 1.63; H 6.22 1.95 3.07; Si 1.48 0.51 1.63; H 1.12 0.37 3.08; Si 7.42 6.51 1.66; H 7.80 6.53 3.12; Si 0.48 6.19 2.23; H 1.44 6.52 3.36"}}, {"copies": 15, "per_nm²": 12.4, "each_further_copy_eV": {"rev-vdW-DF2": 0.68, "r²SCAN+rVV10": 0.79, "optB88-vdW": 0.84, "RPBE": 1.0, "range": "0.32 eV, 39% of their mean size (0.16 eV without RPBE)", "signs": "agree"}, "mean_of_all_copies_eV": {"rev-vdW-DF2": -0.53, "r²SCAN+rVV10": -0.6, "optB88-vdW": -0.38, "RPBE": -0.17}, "in_rev-vdW-DF2": {"copies_by_their_bonds": {"Si to 1 Co and 2 Si": 8, "Si to 1 Co and 1 Si": 4, "Si to 2 Si": 2, "Si to 1 Co": 1}, "bonds_to_the_slab_Å": {"Si–Co": "2.24 to 2.42", "Si–Si": "2.35 to 2.91"}, "to_the_nearest_other_copy_Å": "2.29 to 2.44", "contacts_of_bonding_length_between_copies": {"Si–Si": 19}, "mean_bader_charge_e": 0.07, "work_function_eV": 4.52, "largest_move_of_a_slab_atom_Å": 0.46, "the_last_copy_is_bonded": "Si to 1 Co and 2 Si", "the_last_copy's_wavenumbers_cm-1": "155 272 375 462 656 2078", "structure_Å": "Si 2.51 4.07 1.92; H 3.04 3.56 3.23; Si 6.40 2.61 1.66; H 5.89 2.47 3.07; Si 1.04 8.80 1.77; H 1.17 9.41 3.13; Si 0.20 3.85 1.82; H -0.15 3.39 3.21; Si -1.18 8.02 1.73; H -1.70 8.25 3.12; Si 5.54 5.35 1.81; H 5.47 4.74 3.18; Si 8.43 0.91 2.21; H 7.60 0.82 3.47; Si 3.24 6.49 2.56; H 3.59 5.99 3.94; Si 3.89 8.74 2.03; H 3.39 9.47 3.25; Si 6.13 9.80 1.92; H 6.85 9.43 3.19; Si 0.82 6.28 2.33; H 0.08 6.33 3.66; Si 7.39 6.69 1.69; H 7.77 6.93 3.13; Si 8.67 3.24 1.83; H 8.78 4.00 3.13; Si 3.62 1.22 1.57; H 4.02 1.24 3.02; Si 1.41 0.49 1.62; H 1.08 0.44 3.09"}}, {"copies": 16, "per_nm²": 13.2, "each_further_copy_eV": {"rev-vdW-DF2": 1.25, "r²SCAN+rVV10": 1.61, "optB88-vdW": 1.3, "RPBE": 1.52, "range": "0.36 eV, 25% of their mean size (0.36 eV without RPBE)", "signs": "agree"}, "mean_of_all_copies_eV": {"rev-vdW-DF2": -0.42, "r²SCAN+rVV10": -0.47, "optB88-vdW": -0.28, "RPBE": -0.06}, "in_rev-vdW-DF2": {"copies_by_their_bonds": {"Si to 1 Co and 1 Si": 9, "Si to 1 Co and 2 Si": 4, "Si to 1 Co": 1, "Si to 2 Co and 1 Si": 1, "no bond to the slab": 1}, "bonds_to_the_slab_Å": {"Si–Co": "2.26 to 2.61", "Si–Si": "2.33 to 2.83"}, "to_the_nearest_other_copy_Å": "2.31 to 2.46", "contacts_of_bonding_length_between_copies": {"Si–Si": 23}, "mean_bader_charge_e": 0.09, "work_function_eV": 4.54, "largest_move_of_a_slab_atom_Å": 0.57, "the_last_copy_is_bonded": "no bond to the slab", "the_last_copy's_wavenumbers_cm-1": "209 254 266 517 597 2020", "structure_Å": "Si 2.90 6.49 2.47; H 2.88 5.90 3.86; Si 0.01 3.65 1.97; H -0.38 4.49 3.16; Si 2.32 3.99 1.87; H 2.97 3.67 3.18; Si -1.98 10.64 1.91; H -1.90 9.75 3.13; Si 3.53 1.47 1.84; H 3.95 1.68 3.27; Si 7.36 6.68 1.66; H 7.75 6.82 3.10; Si 6.34 2.85 1.86; H 5.84 2.96 3.27; Si 5.37 5.51 1.79; H 5.15 5.23 3.25; Si 8.64 3.18 1.83; H 8.78 4.05 3.06; Si 6.11 9.70 2.15; H 6.86 9.18 3.35; Si 11.10 1.33 2.58; H 11.53 0.89 3.96; Si -0.96 7.30 1.68; H -1.35 6.82 3.06; Si 2.62 10.93 2.03; H 1.61 10.77 3.13; Si 1.17 8.13 2.02; H 1.12 8.82 3.36; Si 3.97 8.61 2.25; H 3.51 9.23 3.57; Si 8.58 0.98 2.89; H 8.40 1.12 4.39"}}, {"copies": 17, "per_nm²": 14.0, "each_further_copy_eV": {"rev-vdW-DF2": 0.79, "r²SCAN+rVV10": 0.89, "optB88-vdW": 0.95, "RPBE": 1.15, "range": "0.36 eV, 38% of their mean size (0.16 eV without RPBE)", "signs": "agree"}, "mean_of_all_copies_eV": {"rev-vdW-DF2": -0.35, "r²SCAN+rVV10": -0.39, "optB88-vdW": -0.21, "RPBE": 0.01}, "in_rev-vdW-DF2": {"copies_by_their_bonds": {"Si to 1 Co and 1 Si": 8, "Si to 1 Co and 2 Si": 5, "no bond to the slab": 2, "Si to 1 Co": 1, "Si to 2 Co and 1 Si": 1}, "bonds_to_the_slab_Å": {"Si–Co": "2.25 to 2.62", "Si–Si": "2.31 to 2.92"}, "to_the_nearest_other_copy_Å": "2.30 to 2.42", "contacts_of_bonding_length_between_copies": {"Si–Si": 27, "H–Si": 1}, "mean_bader_charge_e": 0.08, "work_function_eV": 4.58, "largest_move_of_a_slab_atom_Å": 0.58, "the_last_copy_is_bonded": "no bond to the slab", "the_last_copy's_wavenumbers_cm-1": "202 214 305 548 616 2012", "structure_Å": "Si 2.91 6.51 2.53; H 3.21 6.08 3.95; Si -0.03 3.25 1.97; H -0.52 4.27 3.11; Si 2.16 4.18 1.98; H 2.81 3.71 3.25; Si -2.00 10.67 1.82; H -1.91 9.92 3.12; Si 3.52 1.47 1.75; H 3.89 1.74 3.18; Si 7.35 6.71 1.68; H 7.74 6.72 3.13; Si 6.31 2.95 1.84; H 5.81 2.97 3.26; Si 5.37 5.52 1.75; H 5.20 5.24 3.22; Si 8.60 3.40 1.85; H 8.70 4.42 2.96; Si 6.22 9.31 2.04; H 6.96 8.97 3.31; Si -0.56 1.03 2.66; H 0.07 0.65 3.99; Si -1.05 7.33 1.93; H -1.70 7.79 3.21; Si 6.50 0.30 2.04; H 5.46 0.11 3.10; Si 1.10 8.24 1.92; H 1.19 8.85 3.31; Si 3.95 8.67 2.23; H 3.52 9.25 3.57; Si 8.45 1.29 3.01; H 8.14 1.60 4.45; Si 0.45 5.74 2.91; H 0.50 5.75 4.42"}}], "denser_layers": "With 18 copies PET-MAD's relaxations left no such layer: a copy rose out of contact with the slab (33 starts); a copy broke up (29 starts); two copies came within bonding distance (1 start); one of the slab's atoms left its site (1 start). DFT didn't try that count. So the last row is where the search ended, and a real layer may saturate before or after it.", "lower_structures": ["In rev-vdW-DF2, with 15 in the cell, a start in which a copy rose out of contact with the slab ended 1.18 eV a cell lower, so that layer is at best metastable.", "In rev-vdW-DF2, with 16 in the cell, a start in which a copy rose out of contact with the slab ended 0.41 eV a cell lower, so that layer is at best metastable.", "In rev-vdW-DF2, with 17 in the cell, a start in which a copy rose out of contact with the slab ended 0.34 eV a cell lower, so that layer is at best metastable."], "whether_the_methods_agree_on_further_copies": {"margin_eV": 0.05, "on_each_member's_sign": {"agree": 9, "disagree": 0}, "on_each_pair's_order": {"agree": 29, "disagree": 1, "too_close_to_tell": 6}}, "run_times": ["a search for a fragment's layers with the learned potential PET-MAD (126 atoms): 5,664 s on 16 vCPUs (AMD EPYC).", "anneals by molecular dynamics, and relaxations with a learned potential, and not DFT, 9 runs (92 to 124 atoms): 78 to 114 s each on one shared H100.", "relaxations with a learned potential, and not DFT, 9 runs (92 to 124 atoms): 2 to 3 s each on one shared H100.", "rev-vdW-DF2 relaxation of a slab in our DFT code, 32 runs (90 to 124 atoms): 25 to 331 s each on 16 vCPUs (AMD EPYC, Intel Xeon).", "rev-vdW-DF2 single point on a slab in our DFT code, with a search for lower electronic states, 11 runs (90 to 124 atoms): 59 to 1,156 s each on 16 vCPUs (AMD EPYC, Intel Xeon).", "r²SCAN+rVV10 single point on a slab in our DFT code, with a search for lower electronic states, 10 runs (90 to 124 atoms): 112 to 761 s each on 16 vCPUs (AMD EPYC, Intel Xeon).", "optB88-vdW single point on a slab in our DFT code, with a search for lower electronic states, 10 runs (90 to 124 atoms): 42 to 154 s each on 16 vCPUs (AMD EPYC, Intel Xeon).", "RPBE single point on a slab in our DFT code, with a search for lower electronic states, 10 runs (90 to 124 atoms): 34 to 63 s each on 16 vCPUs (AMD EPYC, Intel Xeon).", "rev-vdW-DF2 force constants of an adsorbate by finite differences in our DFT code, 9 runs (92 to 124 atoms): 137 to 500 s each on 16 vCPUs (AMD EPYC, Intel Xeon)."]}